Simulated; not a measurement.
{"formula": "Sr2HgBi2", "space_group": "Cmc2_1", "property": "plasma frequency and Fermi velocity", "method": {"name": "r²SCAN+rVV10", "program": "The DFT code and BoltzTraP2 26.3.1", "known_error": "In our tests on 28 metals, its plasma frequencies missed the measured ones by 13% in the median and were mostly too high, most of all in the magnets Fe and FeSn, at 1.7 and 2.6 times the measured."}, "caution": "Some of these results are doubtful; see the notes after them.", "structure": {"cell": {"a": 4.871, "b": 18.165, "c": 7.813}, "sites": [["Sr", "4a", 0, 0.0197, 0], ["Sr", "4a", 0, 0.2038, 0.3303], ["Hg", "4a", 0, 0.4089, 0.1667], ["Bi", "4a", 0, 0.1728, 0.77], ["Bi", "4a", 0, 0.4273, 0.7773]], "relaxed_in": "r²SCAN+rVV10", "starting_structure": "a calculated one, made by putting other elements into a structure from the Materials Project or the Crystallography Open Database and relaxing it with the learned potential PET-OMat"}, "values": {"plasma_frequency_eV": null, "rms_fermi_velocity_1e5_m_per_s": null, "resistivity_times_mean_free_path_1e-16_ohm_m2": null}, "ground_state": {"method": "r²SCAN+rVV10", "program": "dft", "energy_above_hull_meV_per_atom": 11, "magnetic_order": "none"}, "notes_on_the_results": {"notes": ["BoltzTraP2 interpolated the bands from 5220 irreducible k-points. The sums over the Fermi surface are at 300 K, without spin–orbit coupling. The plasma frequency is Drude's, unscreened. All electrons are taken to have one mean free path λ, which isn't calculated. Correlations that make electrons heavier are left out. The figures below failed a check, so they are only a guide, and aren't given as values.", "The plasma frequency is 0.16 eV along b, 0.15 along c and 0.12 along a, with a root mean square of 0.14. The root-mean-square velocity is 3.41 × 10⁵ m/s. On their own k-mesh, these sums have 0.002 states per eV and atom at the Fermi level.", "The resistivity times λ is 7900 × 10⁻¹⁶ Ω m² along b, 8900 along c and 12000 along a, with a harmonic mean of 9400. A product of over 999 isn't given as a value, since it is only rough, and the k-mesh's noise can make it far too low.", "With under 0.02 states per eV and atom at the Fermi level the sums are unsure, since the k-meshes may miss or misjudge such small pockets of carriers. The valence and conduction bands overlap by next to nothing, if at all, so the number of carriers depends strongly on the temperature.", "A plasma frequency under 0.2 eV may be mostly the k-mesh's noise.", "The remaining notes are on the crystal's structure and ground state.", "The ground state's bands, in r²SCAN+rVV10, touch or overlap only slightly, and that functional can close a real gap.", "Spin–orbit coupling takes the ground state's density of states at the Fermi level from 0.00 to 0.03 per eV per atom."]}, "run_times": {"this_property": ["r²SCAN+rVV10 single point with band energies, 13 runs (10 atoms, 160 k-points): from 16 s (bands at 51 k-points) to 3.3 min (bands at 1,960 k-points) on 16 vCPUs (Intel Xeon), summing to 17 min.", "BoltzTraP2, band interpolation and Boltzmann transport, 5 runs (10 atoms, 5 bands): from 2 s (51 irreducible k-points) to 19 s (1,960 irreducible k-points) on 4 vCPUs (AMD EPYC), summing to 29 s.", "BoltzTraP2, band interpolation and Boltzmann transport (10 atoms, 5 bands, 5,220 irreducible k-points): 87 s on 32 vCPUs (AMD EPYC).", "Together these used 5.4 vCPU-hours."]}}